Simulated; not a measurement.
{"formula": "SrSnGe2S6", "space_group": "C2/c", "property": "Bader charges", "method": {"name": "r²SCAN+rVV10, with Bader's analysis of the density", "program": "our DFT code", "known_error": "In our tests on over 100 crystals, our DFT code's and VASP's mean charges of an element differed by 0.01 e in the median, and by about 0.3 e at most, in perchlorates, where our DFT code's match a calculation with all the electrons."}, "notes": ["Sites are numbered by element in the order of the structure's list, and are given only where an element's atoms differ by 0.05 e or more.", "A Bader charge is not an oxidation state: in a salt it's usually smaller, and in an alloy it also counts how the atoms share the space.", "Our own script averages the atoms' charges, and gives any maximum of the density on a bond between two like atoms of a non-metal or metalloid to those atoms.", "The values leave out spin–orbit coupling.", "The remaining notes are on the crystal's structure and ground state.", "The gap in r²SCAN+rVV10 is typically 20 to 30% too narrow, by our tests."], "values": {"mean_charges_e": {"Sr": 1.54, "Sn": 1.14, "Ge": 1.43, "S": -0.92}, "charges_of_unlike_sites_e": {"S1": -1.02, "S2": -0.79, "S3": -0.95}, "mean_basin_volumes_Å3": {"Sr": 18.3, "Sn": 24.6, "Ge": 13.5, "S": 30.2}}, "structure": {"cell": {"a": 13.066, "b": 11.528, "c": 6.978, "beta": 107.05}, "sites": [["Sr", "4e", 0, 0.1149, 0.25], ["Sn", "4e", 0, 0.7066, 0.25], ["Ge", "8f", 0.2131, 0.4138, 0.2334], ["S", "8f", 0.1104, 0.0961, 0.6762], ["S", "8f", 0.1429, 0.448, 0.4947], ["S", "8f", 0.1512, 0.2454, 0.1221]], "relaxed_in": "r²SCAN+rVV10", "starting_structure": "a calculated one from the Alexandria database"}, "ground_state": {"method": "r²SCAN+rVV10", "program": "our DFT code", "energy_above_hull_meV_per_atom": 94, "magnetic_order": "none"}, "run_times": {"this_property": ["Our DFT code, r²SCAN+rVV10 single point with Bader charges (20 atoms, 90 k-points): 16 s on 16 vCPUs (AMD EPYC)."]}}